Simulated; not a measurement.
{"formula": "InGa2NpI6", "space_group": "R3", "property": "Mössbauer parameters", "of": {"nucleus": "237Np"}, "method": {"name": "r²SCAN", "program": "dft", "known_error": "In our tests its isomer shifts missed 6 measured ones by 6 mm/s on average, of a range of 92."}, "notes": ["The parameters are for atoms at rest. They are calculated with harder PAW data than usual. Velocities are for the γ ray of 59.54 keV. They are calculated without the U, on the structure and in the magnetic order that r²SCAN+U gave. The coupling is eQVzz, for the ground level's tabulated quadrupole moment Q of +3886 mb (Stone, IAEA, INDC(NDS)-0833, 2021).", "The isomer shift is against NpAl₂, from the density at the nucleus by a straight line that is fitted to the measured shifts of 6 sites. So few sites, of which only one is in a metal, make the known error itself unsure. The one of Np(VI) was missed by 16 mm/s when it was left out of the fit. We haven't compared this nucleus's calculated couplings with measured ones.", "Spin–orbit coupling is left out, which can move the gradients at and beside In, Np and I. In our tests it moved some heavy elements' by next to nothing, and Bi's in Bi₂Se₃ by over half.", "The gradients are those of the magnetic state, whose order, uneven filling of the orbitals or slight distortion can give a site a gradient or an asymmetry that the structure's symmetry forbids.", "The remaining notes are on the crystal's structure and ground state.", "The ground state's moments on neptunium are the spins alone, without the orbital moments that spin–orbit coupling brings. The real moments on neptunium, and their order, may be quite different, or they may vanish.", "r²SCAN+U can choose the wrong magnetic order, or give one to a crystal that really has none."], "caution": "The crystal's structure or ground state is in some doubt; see the notes after the results.", "structure": {"cell": {"a": 8.192, "c": 22.7}, "sites": [["In", "3a", 0, 0, 0], ["Ga", "3a", 0, 0, 0.1858], ["Ga", "3a", 0, 0, 0.6922], ["Np", "3a", 0, 0, 0.5077], ["I", "9b", 0.0209, 0.339, 0.1002], ["I", "9b", 0.0496, 0.6949, 0.2628]], "relaxed_in": "r²SCAN+U (U = 1 eV on Np)", "starting_structure": "a calculated one from the Alexandria database"}, "values": {"sites": {"Np": {"isomer_shift_mm_per_s": 28, "quadrupole_coupling_mm_per_s": null}}}, "ground_state": {"method": "r²SCAN+U", "program": "dft", "energy_above_hull_meV_per_atom": 85, "magnetic_order": "ferromagnetic", "kind_of_order_is_decided_in_this_method": false}, "notes_on_the_results": {"notes": ["At Np the calculation gives a quadrupole coupling eQVzz of −9.09 mm/s, from Vzz = −4.65 along c and η = 0, with Vzz in 10²¹ V/m².", "No quadrupole coupling is given as a value, since the f shell may be partly filled, and this calculation can't be relied on for which of its orbitals are filled.", "No hyperfine field is given, since at Np it usually comes mostly from the 5f electrons' orbital moment, which needs spin–orbit coupling.", "The remaining notes are on the crystal's structure and ground state.", "The magnetic order is undecided, since the lowest states are too close to rank with confidence. The spins lie 8.2 Å or more apart and hardly couple, so they would be paramagnetic at all but the lowest temperatures.", "The gap depends on the order: in r²SCAN+U and on the same k-points, another state, with opposed spins and no net moment, has a gap that is 0.09 eV wider.", "The electrons with a U may settle in several states, and this is the lowest that a search found in this cell."]}, "run_times": {"this_property": ["r²SCAN single point (10 atoms, 25 k-points, spin-polarised): 1.7 min on 4 vCPUs (Intel Xeon).", "r²SCAN single point (10 atoms, 98 k-points, spin-polarised): 74 s on 16 vCPUs (Intel Xeon).", "r²SCAN single point with electric field gradients (10 atoms, 98 k-points, spin-polarised, 800 eV cutoff): 2.3 min on 16 vCPUs (Intel Xeon).", "Together these used 63 vCPU-minutes."]}}